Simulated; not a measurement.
{"formula": "Dy5Sb3", "space_group": "P6_3/mcm", "property": "altermagnetism and spin splitting", "method": {"name": "r²SCAN+rVV10", "program": "our DFT code", "known_error": "Its classing of a given order agreed with a second analysis for all 137 antiferromagnets in our tests, so it is as sure as the calculated order and structure."}, "notes": ["The values leave out spin–orbit coupling.", "The remaining notes are on the crystal's structure and ground state.", "Dy is calculated as trivalent, with its 4f electrons held in the core, so their moment and levels are left out. Its PAW file is pslibrary's, regenerated with an added f projector that was set by agreement with VASP.", "The ground state's values with spin–orbit coupling are our DFT code's without it, plus the changes that VASP finds in r²SCAN, since our DFT code can't add it with our PAW files that hold 4f electrons in the core."], "caution": "The crystal's structure or ground state is in some doubt; see the notes after the results.", "values": {"is_altermagnet_without_4f_moments": false, "largest_spin_moment_within_a_sphere_without_4f_moments_μB": 0.17}, "structure": {"cell": {"a": 8.915, "c": 6.239}, "sites": [["Dy", "4d", "1/3", "2/3", 0], ["Dy", "6g", 0.2479, 0, 0.25], ["Sb", "6g", 0.6123, 0, 0.25]], "relaxed_in": "r²SCAN+rVV10", "starting_structure": "a calculated one from the Materials Project"}, "ground_state": {"method": "r²SCAN+rVV10", "program": "our DFT code", "energy_above_hull_meV_per_atom": 0, "magnetic_order_without_4f_moments": "antiferromagnetic", "kind_of_order_is_decided_in_this_method": false}, "notes_on_the_results": {"notes": ["In the calculated order, spins are parallel out to 3.12 Å, and opposed in all of the Dy1–Dy1 pairs at 5.15 Å and in all at 6.02 Å. An element's sites are numbered as they come in the structure. The real crystal's pattern can be another.", "It isn't an altermagnet, since an inversion takes one spin's atoms to the other's, which makes the two spins' bands the same at every k-point. None of the orders that were searched is one.", "The class leaves out the moments of the 4f electrons that are held in the core, and so holds only while those have no order of their own. It has no other spins that could order above them, so the real order is theirs, and may be of another class.", "The remaining notes are on the crystal's structure and ground state.", "Learned potentials relaxed some other structures of this formula and put them higher, and DFT didn't calculate them, so one may still be lower.", "The magnetic order is undecided, since the lowest states are too close to rank with confidence. DFT often gives a metal weak moments, outside its 4f shells, that the real one lacks, so this one's may not be real. In the real crystal, ordered 4f spins can induce such weak moments, and set their order."]}}